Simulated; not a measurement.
{"formula": "Ti8ON7", "space_group": "Fm-3m", "property": "surface energy and work function", "of": {"face": "(1 1 1)", "terminations": ["half a plane of Ti, with 4 N at 1.17 Å beneath it as cut", "half a plane of Ti, with ON3 at 1.25 Å beneath it as cut"]}, "method": {"name": "r²SCAN on a slab", "program": "dft", "known_error": "In our r²SCAN tests, work functions were 0.2 eV too low on average and up to 0.7 (37 faces of 16 crystals), and five elements' mean surface energies within 21% of measurement; compounds' are untested."}, "notes": ["The surface stress is rough: in our test on one face of a metal, it went from 0.8 to 1.9 N/m with the mesh and the thickness.", "The cut leaves half of one plane on each side, and a face that ends in a whole plane can have very different values.", "The cut breaks 32.1 Ti–N (2.03 to 2.12 Å) and 6.4 Ti–O (2.22 Å) bonds per nm², for the two new faces together.", "The slab's two sides differ, so its energy and stress are their means, and any pair of numbers is in the order of the terminations.", "The slab is bare and stoichiometric. A learned potential (PET-OMat) chose its cut and starting positions, from which r²SCAN relaxed it, with its middle held. A reconstruction may have been missed, and no other thickness was tried."], "values": {"mean_surface_energy_J_per_m2": 3.1, "work_function_eV": [3.75, 3.85], "mean_tensile_surface_stress_averaged_over_directions_N_per_m": 0.3, "outer_atoms_move_out_from_slab_middle_A": [{"Ti": -0.24}, {"Ti": {"least": -0.4, "greatest": -0.28}}]}, "structure": {"cell": {"a": 8.483}, "sites": [["Ti", "8c", 0.25, 0.25, 0.25], ["Ti", "24e", 0.2612, 0, 0], ["O", "4a", 0, 0, 0], ["N", "4b", 0.5, 0.5, 0.5], ["N", "24d", 0, 0.25, 0.25]], "relaxed_in": "r²SCAN", "starting_structure": "an ordered model of a disordered alloy, made by putting other elements into a structure from the Materials Project or the Crystallography Open Database and relaxing it with the learned potential PET-OMat", "slab": {"atoms": 48, "thickness_A": 14.7, "surface_cell": {"a": 6.0, "b": 6.0, "gamma": 120.0}}}, "ground_state": {"method": "r²SCAN", "program": "dft", "energy_above_hull_meV_per_atom": 2, "magnetic_order": "none"}, "run_times": {"this_property": ["The learned potential PET-OMat, first guess at the structure, which DFT may not use (16 atoms): 12 s on 4 vCPUs (AMD EPYC).", "The learned potential PET-OMat, screening and relaxations of candidate slabs, 4 runs: from 40 s (at most 112 atoms, 1 face) to 97 s (at most 200 atoms, 1 face) on 16 vCPUs (AMD EPYC), summing to 4.6 min.", "r²SCAN relaxation in a fixed cell, 5 runs (cell with vacuum): from 19 s (48 atoms, 49 k-points, 5 steps) to 2.8 min (64 atoms, 28 k-points, 6 steps) on 16 vCPUs (AMD EPYC), summing to 9.3 min.", "r²SCAN single point, 6 runs: from 25 s (48 atoms, 100 k-points, cell with vacuum) to 2.8 min (64 atoms, 60 k-points, cell with vacuum) on 16 vCPUs (AMD EPYC), summing to 11 min.", "r²SCAN single point, 2 runs (16 atoms): 71 s (1,400 k-points) and 3.3 min (1,600 k-points) on 4 vCPUs.", "Together these used 7.0 vCPU-hours.", "These runs were for 5 cuts of its faces together."]}}